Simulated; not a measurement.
{"formula": "AgPdBr5", "space_group": "C2/c", "property": "band gap", "method": {"name": "HSE06, without phonons or spin–orbit coupling", "program": "dft", "known_error": "We have no test on such magnets, and in our tests on 44 magnetic insulators of 3d metals HSE06 missed the measured gap by 0.7 eV on average."}, "notes": ["HSE06's band edges were sought on its k-mesh, at points where the ground state's bands lie at or near their edges, and where its own levels pointed to a narrower gap. So a place that symmetry doesn't fix is usually taken from those bands, and is only rough.", "Coordinates of k are in the reciprocal axes of the conventional cell.", "The remaining notes are on the crystal's structure and ground state.", "Without a U, r²SCAN+rVV10 can turn an insulating oxide or halide with moments into a metal.", "r²SCAN+rVV10 can give a metal moments that are too large, or that the real one lacks, and can choose the wrong order."], "structure": {"cell": {"a": 9.873, "b": 8.382, "c": 9.932, "beta": 113.58}, "sites": [["Ag", "4e", 0, 0.0573, 0.25], ["Pd", "4c", 0.25, 0.25, 0], ["Br", "4e", 0, 0.7382, 0.25], ["Br", "8f", 0.1042, 0.3143, 0.1438], ["Br", "8f", 0.2054, 0.0371, 0.5127]], "relaxed_in": "r²SCAN+rVV10", "starting_structure": "a calculated one from the Alexandria database"}, "values": {"band_gap_eV": 0.2, "gap_type": "indirect", "valence_top_at": "zone-boundary point k = (0.5, 0.5, 0)", "conduction_bottom_at": "near k = (0.18, 0, 0.34)", "least_direct_gap_eV": 0.37, "least_direct_gap_at": "near k = (0.18, 0, 0.34)", "sizes_of_the_largest_moments_within_atomic_spheres_μB": {"Ag": 0.27, "Br": 0.22}}, "ground_state": {"method": "r²SCAN+rVV10", "program": "dft", "energy_above_hull_meV_per_atom": 42, "band_gap_eV": 0.0, "magnetic_order": "antiferromagnetic"}, "run_times": {"this_property": ["HSE06 single point with band energies, 5 runs (14 atoms, 48 k-points, spin-polarised): from 2.3 min to 4.5 min (both of those: bands at 15 k-points) on 16 vCPUs, summing to 19 min.", "PBEsol+U single point (14 atoms, 9 k-points, spin-polarised): 16 s on 4 vCPUs (Intel Xeon).", "HSE06 single point (14 atoms, 48 k-points, spin-polarised): 2.4 min on 16 vCPUs (Intel Xeon).", "Together these used 5.7 vCPU-hours."]}}